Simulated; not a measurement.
{"material": "amorphous Si₀.₉Mg₀.₁O₁.₉ on monolayer MoS₂", "family": "amorphous insulators on monolayer channels", "design": {"channel": "MoS2", "host": "Si", "guest": "Mg", "share": 0.1, "nitrogen": 0}, "what": "one periodic stack of amorphous Si₀.₉Mg₀.₁O₁.₉ and monolayer MoS₂, with two interfaces", "formula": "Mg4Mo12H8O88S24Si40", "method": "A stack is periodic, with one perfect trigonal prismatic sheet of 12 formula units between the two faces of a film of the insulator. The film was melted and quenched alone by the learned potential PET-MAD, with every mass set to 25 u, and four hydrogens on each face, which extra anions balance (two H₂O in an oxide). Restraints kept it within 21 Å, the anions apart, and each hydrogen on an anion near its face. That potential, with D3's dispersion, laid the sheet on the film and set the stack's height. Then r²SCAN+rVV10 relaxed its atoms for up to about eight steps at Γ, and r²SCAN at one other k-point lined up the sheet and the film's middle by the potentials at their atoms. The insulator's edges are medians over 6 cells of the glass alone, which PET-MAD quenched and r²SCAN relaxed. They are from PBE0 with 1/ε∞ of exact exchange, in one snapshot of PET-MAD's zero-point and 300 K vibrations. The sheet is cut from the 2H crystal, as r²SCAN+rVV10 relaxes that. Its edges are the free sheet's in HSE06, each moved as spin–orbit coupling moves r²SCAN's. The code is our DFT code, but for the crystal, the spin–orbit shifts and the glass's ε∞, which are VASP's.", "check_against_measurements": {"summary": "This method failed its check, against 20 barriers for holes by photoemission on MoS₂ and WS₂ of one or more layers. A change of insulator was 1.31 eV off (root mean square), where 0.5 was allowed and predicting no change gives 1.28. The values were 1.0 eV off, and the worst, one each of TiO₂ and ZnO, 2.5 eV. Three changes of channel on silica were 0.95 eV off, against 0.57. Six conduction edges by internal photoemission were from 0.4 eV too low to 1.4 eV too high. These figures are from before hydrogen was tethered to the anions in the melt. The channel's gap, which the barrier for electrons subtracts, is unchecked, as are the density, the permittivity and the bonds.", "properties": {}}, "caveats": ["The barriers rest on the dipoles of the film's faces, which the potential and the assumed amount of hydrogen set, and the standard errors leave that out. The potential feels no long-range field, and nothing keeps a film unpolarised. So a stack's barriers are for the film's middle, between faces whose own can differ by 2 eV. An insulator that is grown on a sheet may meet it quite differently, and its screening of the sheet's gap isn't included.", "A stack has a gap if r²SCAN gives it over 0.3 eV at its one k-point. The others are averaged in, and the mean is unsound if they are the majority.", "By our own rule, a cell is partly crystallised if its cations' strongest Bragg peak is over half a perfect crystal's. Glassy ones have 0.15 to 0.4 of it, and some lie between.", "The hybrid's gaps of these glasses can miss those of real films by about 2 eV either way. Silica's is 9.9 eV against a measured 8.9 (Afanas'ev and Stesmans, 2000).", "The quick quench leaves defects in some films, such as molecules of water, or silicon with under four anions."], "against_photoemission": "This very pair wasn't compared. In the check's SiO₂ on monolayer MoS₂, the insulator's conduction edge over the channel's valence edge is 1.41 eV above one group's measured value. In the check's SiO₂ on multilayer MoS₂, the insulator's conduction edge over the channel's valence edge is 0.97 eV above one group's measured value. This design may miss by another amount.", "this_stack": {"electron_barrier_ev": 3.912, "hole_barrier_ev": 2.871, "r2scan_gap_at_one_k_point_ev": 1.76}, "mean_of_all_stacks": {"electron_barrier_ev": 2.899, "hole_barrier_ev": 3.879, "percent_with_a_gap": 100.0}, "partly_crystallised": false, "strongest_bragg_peak_of_the_cations": 0.191, "closest_pair_across_without_hydrogen": {"atoms": "S–O", "angstrom": 2.96}, "hydrogens_on_no_anion": 0, "oxygens_with_two_or_more_hydrogens": 0, "silicons_with_under_four_anions": 0, "quench_ps": 13.8, "structure_from_learned_potential": {"lattice_angstrom": [[11.0, 0.0, 0.0], [-5.5, 9.526, 0.0], [0.0, 0.0, 27.563]], "sites_fractional": [["Mo", 0.175, 0.6843, 0.0485], ["S", 0.8423, 0.3508, 0.9929], ["S", 0.8417, 0.3512, 0.1059], ["Mo", 0.3429, 0.0178, 0.0484], ["S", 0.008, 0.6836, 0.9924], ["S", 0.0088, 0.6838, 0.1055], ["Mo", 0.1751, 0.1826, 0.0493], ["S", 0.8423, 0.8501, 0.9927], ["S", 0.8417, 0.8498, 0.1055], ["Mo", 0.3425, 0.5168, 0.0489], ["S", 0.0084, 0.1835, 0.993], ["S", 0.0084, 0.1834, 0.1058], ["Mo", 0.5085, 0.8507, 0.0486], ["S", 0.1745, 0.5153, 0.9933], ["S", 0.1764, 0.5188, 0.1049], ["Mo", 0.5099, 0.3501, 0.0488], ["S", 0.1746, 0.0163, 0.9926], ["S", 0.1758, 0.0159, 0.1051], ["Mo", 0.6754, 0.6831, 0.0489], ["S", 0.3421, 0.3487, 0.9932], ["S", 0.3433, 0.3509, 0.1051], ["Mo", 0.8415, 0.0164, 0.0492], ["S", 0.5087, 0.6833, 0.9925], ["S", 0.5086, 0.6841, 0.1052], ["Mo", 0.6752, 0.1843, 0.0492], ["S", 0.3422, 0.8507, 0.992], ["S", 0.3419, 0.852, 0.1044], ["Mo", 0.8421, 0.5174, 0.0491], ["S", 0.5101, 0.1843, 0.9923], ["S", 0.5085, 0.1838, 0.1052], ["Mo", 0.0084, 0.8494, 0.0491], ["S", 0.6762, 0.517, 0.9925], ["S", 0.6753, 0.5168, 0.1054], ["Mo", 0.0079, 0.3499, 0.0495], ["S", 0.6756, 0.0183, 0.9928], ["S", 0.6746, 0.0173, 0.1054], ["O", 0.7285, 0.0846, 0.5898], ["O", 0.1962, 0.6397, 0.8969], ["Si", 0.6096, 0.8547, 0.8407], ["O", 0.4228, 0.5318, 0.2352], ["Si", 0.1012, 0.8931, 0.4923], ["O", 0.7412, 0.9908, 0.7097], ["O", 0.6676, 0.0021, 0.4051], ["O", 0.6983, 0.882, 0.8907], ["O", 0.5365, 0.4582, 0.547], ["O", 0.5583, 0.9727, 0.8388], ["Si", 0.5723, 0.5646, 0.2629], ["O", 0.0165, 0.7222, 0.4789], ["O", 0.8692, 0.2192, 0.3624], ["O", 0.7905, 0.7123, 0.5143], ["Mg", 0.204, 0.351, 0.5731], ["Si", 0.2744, 0.8725, 0.7662], ["O", 0.6452, 0.8908, 0.2269], ["O", 0.4825, 0.3235, 0.4668], ["Si", 0.8622, 0.9142, 0.5242], ["O", 0.809, 0.5829, 0.3134], ["O", 0.0171, 0.7135, 0.858], ["Si", 0.2474, 0.6465, 0.5756], ["O", 0.8638, 0.4026, 0.6274], ["Si", 0.7966, 0.0528, 0.3675], ["O", 0.1715, 0.0614, 0.6956], ["O", 0.8773, 0.6432, 0.7716], ["O", 0.0169, 0.9247, 0.5343], ["Si", 0.0705, 0.3561, 0.6854], ["O", 0.2685, 0.7187, 0.5232], ["O", 0.2113, 0.3232, 0.28], ["O", 0.9712, 0.1008, 0.2537], ["O", 0.7113, 0.3142, 0.3198], ["O", 0.7138, 0.5984, 0.2303], ["Si", 0.472, 0.6537, 0.6342], ["O", 0.7022, 0.8729, 0.7935], ["O", 0.379, 0.6409, 0.6819], ["Si", 0.6185, 0.9199, 0.5799], ["Si", 0.1402, 0.6713, 0.848], ["Si", 0.1395, 0.1607, 0.2574], ["O", 0.9429, 0.4899, 0.3706], ["O", 0.2446, 0.7289, 0.6244], ["O", 0.326, 0.4454, 0.799], ["Si", 0.9284, 0.9143, 0.4201], ["O", 0.3542, 0.762, 0.2061], ["Si", 0.4382, 0.4295, 0.4968], ["Si", 0.6263, 0.3615, 0.4409], ["O", 0.9568, 0.5668, 0.2358], ["Si", 0.0435, 0.4893, 0.2503], ["O", 0.8957, 0.559, 0.5535], ["O", 0.8363, 0.75, 0.4058], ["O", 0.0828, 0.8263, 0.3471], ["O", 0.4934, 0.6872, 0.8422], ["Si", 0.1831, 0.3092, 0.7797], ["Si", 0.7583, 0.1485, 0.7171], ["O", 0.1538, 0.9126, 0.7723], ["Si", 0.4194, 0.5176, 0.8466], ["O", 0.025, 0.5325, 0.8149], ["O", 0.183, 0.3362, 0.7206], ["O", 0.2148, 0.5916, 0.276], ["O", 0.5143, 0.4433, 0.8559], ["Si", 0.7387, 0.5839, 0.7369], ["O", 0.9212, 0.2623, 0.7109], ["O", 0.3594, 0.5926, 0.5876], ["O", 0.2604, 0.945, 0.5098], ["Si", 0.6145, 0.8506, 0.2844], ["Si", 0.6178, 0.0678, 0.4485], ["O", 0.9747, 0.8032, 0.2582], ["O", 0.1834, 0.1632, 0.7849], ["Si", 0.2571, 0.4613, 0.2477], ["O", 0.9293, 0.0906, 0.5373], ["Mg", 0.2155, 0.2241, 0.6635], ["O", 0.9201, 0.0186, 0.3803], ["O", 0.4601, 0.944, 0.4623], ["O", 0.2658, 0.7796, 0.8135], ["O", 0.17, 0.0516, 0.2866], ["Si", 0.5617, 0.0917, 0.8016], ["O", 0.6126, 0.7038, 0.2945], ["Si", 0.3705, 0.8863, 0.512], ["O", 0.2777, 0.3562, 0.5114], ["Si", 0.6673, 0.432, 0.3307], ["O", 0.3408, 0.315, 0.6123], ["O", 0.1087, 0.5187, 0.6874], ["Si", 0.1136, 0.0238, 0.7488], ["O", 0.8304, 0.9185, 0.465], ["Si", 0.8623, 0.618, 0.5046], ["O", 0.0843, 0.9636, 0.4417], ["O", 0.9437, 0.9579, 0.7508], ["Si", 0.2474, 0.6707, 0.6792], ["O", 0.2174, 0.1975, 0.2049], ["O", 0.4573, 0.8245, 0.2954], ["O", 0.4833, 0.9217, 0.5558], ["Si", 0.9325, 0.4454, 0.5742], ["O", 0.1004, 0.5, 0.574], ["Si", 0.3195, 0.7706, 0.2625], ["O", 0.7162, 0.0931, 0.4942], ["Si", 0.1153, 0.8844, 0.2944], ["O", 0.5514, 0.2252, 0.8245], ["O", 0.0936, 0.2968, 0.6353], ["O", 0.2553, 0.782, 0.7179], ["O", 0.7584, 0.4975, 0.693], ["Mg", 0.9447, 0.6644, 0.3809], ["Si", 0.7779, 0.8855, 0.7423], ["Si", 0.9093, 0.5872, 0.8212], ["O", 0.7276, 0.9749, 0.3167], ["O", 0.429, 0.0101, 0.7656], ["O", 0.2319, 0.8477, 0.2699], ["Si", 0.7218, 0.3633, 0.6578], ["O", 0.9541, 0.3648, 0.2868], ["O", 0.632, 0.2172, 0.4328], ["O", 0.5486, 0.5624, 0.6355], ["O", 0.8825, 0.3139, 0.5388], ["Si", 0.8709, 0.3533, 0.339], ["O", 0.5441, 0.4317, 0.2969], ["O", 0.7661, 0.4868, 0.4681], ["O", 0.7226, 0.7214, 0.7233], ["O", 0.5968, 0.3482, 0.6233], ["O", 0.3187, 0.4828, 0.8943], ["Si", 0.6045, 0.3933, 0.8228], ["O", 0.61, 0.4614, 0.7694], ["Si", 0.8634, 0.6385, 0.2579], ["Mg", 0.6812, 0.7047, 0.4558], ["O", 0.7032, 0.861, 0.5479], ["O", 0.498, 0.5694, 0.4654], ["O", 0.1233, 0.4339, 0.2122], ["O", 0.7634, 0.4705, 0.845], ["Si", 0.8208, 0.1486, 0.54], ["O", 0.0479, 0.2942, 0.8075], ["O", 0.5695, 0.8212, 0.6272], ["O", 0.6344, 0.4318, 0.387], ["O", 0.7074, 0.1548, 0.772], ["Si", 0.5054, 0.4174, 0.6031], ["O", 0.6783, 0.2124, 0.6839], ["H", 0.1955, 0.1255, 0.1809], ["H", 0.743, 0.9443, 0.2177], ["H", 0.9431, 0.1671, 0.264], ["H", 0.4527, 0.8073, 0.1973], ["H", 0.7716, 0.9772, 0.8959], ["H", 0.0312, 0.3732, 0.8086], ["H", 0.2417, 0.5826, 0.8976], ["H", 0.3083, 0.4096, 0.9161]]}, "structure_after_r2scan": {"lattice_angstrom": [[11.0, 0.0, 0.0], [-5.5, 9.526, 0.0], [0.0, 0.0, 27.563]], "sites_fractional": [["Mo", 0.2069, 0.7059, 0.0494], ["S", 0.8745, 0.3724, 0.9931], ["S", 0.8732, 0.3721, 0.1066], ["Mo", 0.3744, 0.0393, 0.0489], ["S", 0.04, 0.7051, 0.9928], ["S", 0.0404, 0.7052, 0.1064], ["Mo", 0.2064, 0.2051, 0.05], ["S", 0.8732, 0.8714, 0.9929], ["S", 0.873, 0.8715, 0.1064], ["Mo", 0.3739, 0.5386, 0.0501], ["S", 0.0406, 0.2059, 0.9932], ["S", 0.0395, 0.2046, 0.1067], ["Mo", 0.54, 0.8717, 0.0491], ["S", 0.2067, 0.5376, 0.9942], ["S", 0.2075, 0.5401, 0.1063], ["Mo", 0.5407, 0.3717, 0.0495], ["S", 0.2059, 0.0386, 0.9929], ["S", 0.2073, 0.0375, 0.1058], ["Mo", 0.7066, 0.705, 0.0496], ["S", 0.3733, 0.3713, 0.9936], ["S", 0.3744, 0.372, 0.1064], ["Mo", 0.8737, 0.0384, 0.0496], ["S", 0.5392, 0.7038, 0.9928], ["S", 0.5404, 0.706, 0.1064], ["Mo", 0.7071, 0.2057, 0.0496], ["S", 0.3733, 0.8717, 0.9922], ["S", 0.3743, 0.8738, 0.1051], ["Mo", 0.8738, 0.5388, 0.0496], ["S", 0.5414, 0.2061, 0.9924], ["S", 0.5401, 0.205, 0.1061], ["Mo", 0.0394, 0.8711, 0.0496], ["S", 0.7072, 0.5387, 0.9928], ["S", 0.7068, 0.5384, 0.1061], ["Mo", 0.04, 0.3717, 0.0503], ["S", 0.7073, 0.0393, 0.9929], ["S", 0.7065, 0.0382, 0.106], ["O", 0.7204, 0.0776, 0.5909], ["O", 0.184, 0.6327, 0.8958], ["Si", 0.5945, 0.8465, 0.8399], ["O", 0.4201, 0.5313, 0.2364], ["Si", 0.0955, 0.89, 0.4936], ["O", 0.7315, 0.9833, 0.7085], ["O", 0.6603, 0.9975, 0.4051], ["O", 0.6877, 0.8748, 0.8887], ["O", 0.5272, 0.4513, 0.5467], ["O", 0.5453, 0.966, 0.8384], ["Si", 0.5699, 0.5637, 0.2637], ["O", 0.0115, 0.7193, 0.481], ["O", 0.8636, 0.2168, 0.3637], ["O", 0.7851, 0.7098, 0.5148], ["Mg", 0.1894, 0.3332, 0.5712], ["Si", 0.2635, 0.8657, 0.7647], ["O", 0.6421, 0.8887, 0.2269], ["O", 0.4764, 0.3161, 0.4668], ["Si", 0.8571, 0.9126, 0.5249], ["O", 0.8052, 0.582, 0.314], ["O", 0.0068, 0.7074, 0.8564], ["Si", 0.2365, 0.636, 0.5743], ["O", 0.8546, 0.3949, 0.6273], ["Si", 0.7913, 0.0503, 0.368], ["O", 0.1457, 0.0485, 0.6939], ["O", 0.8669, 0.6352, 0.7701], ["O", 0.0116, 0.9233, 0.5353], ["Si", 0.0592, 0.3494, 0.685], ["O", 0.263, 0.7125, 0.5224], ["O", 0.2079, 0.3228, 0.2809], ["O", 0.9706, 0.0995, 0.2535], ["O", 0.7091, 0.313, 0.3192], ["O", 0.7107, 0.597, 0.2308], ["Si", 0.4595, 0.6429, 0.6334], ["O", 0.679, 0.8586, 0.7912], ["O", 0.366, 0.6307, 0.6808], ["Si", 0.6109, 0.9128, 0.5805], ["Si", 0.1296, 0.6649, 0.8466], ["Si", 0.1392, 0.1617, 0.2577], ["O", 0.9385, 0.4885, 0.3703], ["O", 0.2325, 0.7183, 0.6229], ["O", 0.3162, 0.4361, 0.7987], ["Si", 0.9241, 0.9117, 0.4208], ["O", 0.3465, 0.7565, 0.2068], ["Si", 0.4304, 0.422, 0.4961], ["Si", 0.6215, 0.3573, 0.4412], ["O", 0.9527, 0.5638, 0.237], ["Si", 0.0401, 0.4868, 0.251], ["O", 0.8853, 0.554, 0.5544], ["O", 0.8323, 0.7472, 0.4067], ["O", 0.077, 0.8276, 0.3477], ["O", 0.4776, 0.679, 0.8431], ["Si", 0.1729, 0.3014, 0.7791], ["Si", 0.7475, 0.1403, 0.7164], ["O", 0.1421, 0.9044, 0.7704], ["Si", 0.4086, 0.5101, 0.8465], ["O", 0.0146, 0.5254, 0.8137], ["O", 0.1725, 0.3305, 0.7202], ["O", 0.2112, 0.5891, 0.2772], ["O", 0.5049, 0.437, 0.8555], ["Si", 0.728, 0.5764, 0.7356], ["O", 0.9107, 0.2545, 0.7107], ["O", 0.3487, 0.5831, 0.5865], ["O", 0.2538, 0.9399, 0.5119], ["Si", 0.6125, 0.8495, 0.2845], ["Si", 0.6112, 0.0625, 0.449], ["O", 0.9717, 0.8014, 0.2584], ["O", 0.1721, 0.1548, 0.7834], ["Si", 0.2543, 0.4609, 0.2486], ["O", 0.9238, 0.0897, 0.5383], ["Mg", 0.2045, 0.2175, 0.6636], ["O", 0.9134, 0.0141, 0.3809], ["O", 0.452, 0.9403, 0.4626], ["O", 0.2548, 0.7722, 0.8118], ["O", 0.1693, 0.0506, 0.2857], ["Si", 0.5502, 0.0846, 0.8007], ["O", 0.6123, 0.7037, 0.2952], ["Si", 0.3637, 0.8809, 0.5127], ["O", 0.2693, 0.3475, 0.5099], ["Si", 0.6644, 0.4298, 0.3308], ["O", 0.3288, 0.3023, 0.6111], ["O", 0.0962, 0.5118, 0.6875], ["Si", 0.0971, 0.0135, 0.7482], ["O", 0.827, 0.917, 0.4658], ["Si", 0.8554, 0.6147, 0.5053], ["O", 0.0795, 0.9601, 0.4429], ["O", 0.928, 0.9481, 0.7543], ["Si", 0.2356, 0.6624, 0.6781], ["O", 0.2183, 0.2018, 0.2055], ["O", 0.4548, 0.8218, 0.2952], ["O", 0.4766, 0.9162, 0.5563], ["Si", 0.921, 0.4384, 0.5739], ["O", 0.0883, 0.4908, 0.5716], ["Si", 0.3154, 0.7675, 0.2634], ["O", 0.7071, 0.0807, 0.4948], ["Si", 0.1115, 0.8835, 0.2947], ["O", 0.5408, 0.219, 0.8232], ["O", 0.0841, 0.2918, 0.6348], ["O", 0.2479, 0.7771, 0.7161], ["O", 0.7463, 0.4889, 0.6918], ["Mg", 0.9409, 0.6628, 0.3808], ["Si", 0.7641, 0.8763, 0.7418], ["Si", 0.899, 0.5804, 0.8199], ["O", 0.7244, 0.9762, 0.3165], ["O", 0.4178, 0.004, 0.7645], ["O", 0.2275, 0.8439, 0.2714], ["Si", 0.7108, 0.3545, 0.657], ["O", 0.9526, 0.3621, 0.2876], ["O", 0.6309, 0.2145, 0.4342], ["O", 0.5348, 0.5501, 0.6354], ["O", 0.8639, 0.3065, 0.5382], ["Si", 0.8677, 0.3509, 0.3393], ["O", 0.5411, 0.4303, 0.2974], ["O", 0.7604, 0.4853, 0.468], ["O", 0.7123, 0.7139, 0.7218], ["O", 0.5865, 0.3384, 0.6218], ["O", 0.3088, 0.4751, 0.8946], ["Si", 0.5945, 0.3872, 0.8219], ["O", 0.5994, 0.4547, 0.7684], ["Si", 0.8598, 0.6369, 0.2584], ["Mg", 0.6759, 0.701, 0.4561], ["O", 0.6985, 0.8572, 0.5487], ["O", 0.4931, 0.5622, 0.4646], ["O", 0.1211, 0.4337, 0.2127], ["O", 0.7534, 0.4641, 0.8438], ["Si", 0.8107, 0.1425, 0.5407], ["O", 0.0385, 0.2868, 0.8075], ["O", 0.5595, 0.8104, 0.6269], ["O", 0.6297, 0.4259, 0.3871], ["O", 0.6961, 0.1461, 0.7712], ["Si", 0.4935, 0.4069, 0.6024], ["O", 0.6672, 0.2038, 0.6831], ["H", 0.2119, 0.131, 0.1832], ["H", 0.7394, 0.9421, 0.2172], ["H", 0.9383, 0.1617, 0.2645], ["H", 0.4438, 0.8043, 0.1967], ["H", 0.7523, 0.9708, 0.8968], ["H", 0.0229, 0.3666, 0.8093], ["H", 0.2301, 0.5763, 0.8969], ["H", 0.2753, 0.386, 0.9104]]}, "definitions": "The barrier for holes is the channel's valence edge less the insulator's, and that for electrons is the insulator's conduction edge less the channel's. By our own rule, the glass's valence edge passes over one filled level for every 20 anions, which in oxides usually puts it 0.2 to 0.7 eV under the highest, and with nitrogen can put it further. Its conduction edge passes over up to as many empty levels that are spread over fewer than ten atoms.", "run_times": ["r²SCAN and HSE06 on the channel in our DFT code, 2 runs (3 to 12 atoms): 8 to 30 s each on 16 vCPUs (AMD EPYC, Intel Xeon).", "melt, quench and vibrations of the glass with PET-MAD, 6 runs (116 atoms): 1,085 to 1,237 s each on 4 vCPUs (Intel Xeon).", "r²SCAN relaxation of the glass in our DFT code, 6 runs (116 atoms): 180 to 485 s each on 16 vCPUs (AMD EPYC, Intel Xeon).", "levels of the glass in our DFT code, once with HSE06 and twice with dielectric-dependent PBE0, 6 runs (116 atoms): 208 to 313 s each on 16 vCPUs (AMD EPYC).", "melt and quench of the film with PET-MAD, 16 runs (140 atoms): 2,086 to 3,187 s each on 4 vCPUs (AMD EPYC).", "relaxation of the sheet on the film with PET-MAD and D3, 16 runs (176 atoms): 376 to 740 s each on 4 vCPUs (AMD EPYC).", "r²SCAN+rVV10 relaxation of the stack in our DFT code, 16 runs (176 atoms): 54 to 127 s each on 16 vCPUs (AMD EPYC, Intel Xeon)."]}